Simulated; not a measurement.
{"formula": "Y2(CO3)3", "space_group": "I2_13", "property": "point defect", "of": {"defect": "F on O's site", "site": ["O", "12b", 0.4778, 0, 0.25]}, "method": {"name": "DD-RSH-CAM supercell at one k-point, with the atoms held where r²SCAN left them after a search in PBEsol, and corrected for its size", "program": "VASP 6.6.1, with our DFT code for the band gap and the permittivities, and pydefect 0.10.1 for the correction", "known_error": "Seventeen donors' levels were 0.19 eV from measured ones on average, but the six deeper than 0.1 eV were 0.4 off and the worst 1.7."}, "notes": ["The study in r²SCAN has these doubts. A charge more negative than −1 would be unusual for this defect, and isn't counted. Its last electrons may be trapped on the host's atoms beside it. Whether a charge more negative than −1 is stable isn't known, since that turns on an energy that this method can't give. The hybrid ran only on its structures, so a level beside a charge of −2 isn't settled here either.", "Only the nearest neighbours are listed, so longer bonds may be left out.", "In our tests on nine oxides of Zn, Cd or main-group metals, DD-RSH-CAM's gap was always wider than the measured one, by 0.7 eV on average. So this gap may be too wide, and levels may lie nearer one edge or both than is given.", "The remaining notes are on the crystal's structure and ground state.", "The gap in r²SCAN is typically 20 to 30% too narrow, by our tests."], "caution": "Some of these results are doubtful; see the notes after them.", "values": {"host_band_gap_eV": 10.45, "stable_charges": [1, -1], "further_charges_may_be_stable": true, "transition_levels": [{"charges": "+1/-1", "above_valence_band_eV": 6.56, "below_conduction_band_eV": 3.89}]}, "structure": {"cell": {"a": 9.12}, "sites": [["Y", "8a", 0.0281, 0.0281, 0.0281], ["C", "12b", 0.3371, 0, 0.25], ["O", "12b", 0.4778, 0, 0.25], ["O", "24c", 0.0032, 0.3723, 0.2694]], "relaxed_in": "r²SCAN", "starting_structure": "a guess, made by putting other elements into another crystal's structure, and relaxing or resizing it with learned potentials"}, "ground_state": {"method": "r²SCAN", "program": "our DFT code", "energy_above_hull_meV_per_atom": 0, "magnetic_order": "none"}, "notes_on_the_results": {"notes": ["Charges from +1 to −3 were calculated, in a supercell of 112 atoms whose images lie 12.9 Å apart. There, at one mean-value k-point, away from Γ, VASP relaxed 19 defect structures with PBEsol, and then, with r²SCAN, the best at each charge that the defect held. A relaxation stops, often at its first step in the second functional, once it is predicted to gain under 4 meV more in the first or 8 meV in the second, and that gain is counted. One that runs out of steps may have up to 50 meV left. The size correction (after Kumagai and Oba) uses a static permittivity of 7.4. Of two sites it is on the one that is lowest at a charge of +1, by 0.21 eV in PBEsol. Its other charges were started only there, and on another site its levels may differ.", "VASP then ran DD-RSH-CAM on five of the defect's structures and on the perfect cell, with the atoms held. Those are the states that were stable in r²SCAN or might become so, and the hybrid hasn't tested any other charge. The valence-band top is the perfect cell's highest level, moved by r²SCAN's step from its k-point to the true top, and the gap of 10.5 eV is DD-RSH-CAM's by our DFT code. DD-RSH-CAM's share of exact exchange falls from 100% at short range to 38% at long range, which is the inverse of the crystal's electronic permittivity, and is half way between at 0.4 Å.", "As the Fermi level rises through the gap, the defect's charge seems to go from +1 to −1, then −2, then −3. (+1/−1) lies 6.56 eV above the valence-band top and 3.89 eV below the conduction-band bottom. It takes more than one electron at once (negative U), and there the charge 0 lies 0.39 eV higher. (−1/−2) isn't settled, and came out 8.48 eV above the valence-band top and 1.97 eV below the conduction-band bottom. (−2/−3) isn't settled, and came out 9.36 eV above the valence-band top and 1.09 eV below the conduction-band bottom.", "Counting from the valence-band top, the study from r²SCAN's energies, in HSE06's gap of 7.7 eV, has (+1/−1) at 4.26 eV; (−1/−2) at 6.35 eV; (−2/−3) at 7.06 eV. That puts (+1/−1) 3.47 eV, (−1/−2) 1.37 eV and (−2/−3) 0.67 eV below HSE06's conduction-band bottom. Not all of that study's levels are settled.", "At a charge of +1, it has 1 C at 1.43 Å, where O had 1 C at 1.28 Å. At a charge of −1, it has 2 Y at 2.21 to 2.42 Å and 1 O at 2.55 Å, where O had 1 C at 1.28 Å, 1 O at 2.20 Å and 1 Y at 2.55 Å (of which 1 C is now 2.97 Å away), and lies 0.7 Å off the site, and one O atom has moved 1.1 Å off its site. At a charge of −2, with one unpaired electron and 67% of the atoms' spin on one C, it has 2 Y at 2.24 to 2.29 Å and 1 O at 2.73 Å, where O had 1 C at 1.28 Å and 1 O at 2.20 Å (of which 1 C is now 2.99 Å away), and lies 0.3 Å off the site, and one C atom has moved 1.7 Å away from the defect's site. At a charge of −3, it has 2 Y at 2.20 to 2.24 Å, where O had 1 C at 1.28 Å (of which 1 C is now 2.96 Å away), and lies 0.5 Å off the site, and one C atom has moved 1.6 Å away from the defect's site.", "At a charge of −1, DD-RSH-CAM leaves a force of 2.1 eV/Å, net of any in the perfect cell, on an atom, so that state might gain up to some tenths of an eV by relaxing.", "At a charge of −3 at least one starting structure didn't settle, or rearranged the whole cell, and is left out."]}, "run_times": {"this_property": ["Our DFT code, r²SCAN DFPT permittivity and Born charges with their ground state (28 atoms, 3×3×3 k-mesh, further k-points of its own for the field's response): 14 s on 16 vCPUs (AMD EPYC).", "Our DFT code, RPA@r²SCAN dielectric matrix at one q-point with its ground state (28 atoms, 1 k-point, 1,582 empty bands, 150 eV screening cutoff): 41 s on 16 vCPUs (Intel Xeon).", "Our DFT code, DD-RSH-CAM single point (28 atoms, 3×3×3 k-mesh): 64 s on 16 vCPUs (Intel Xeon).", "Our DFT code, DD-RSH-CAM's screened stand-in single point with band energies (28 atoms, 3×3×3 k-mesh, bands at 3 k-points): 90 s on 16 vCPUs (Intel Xeon).", "Our DFT code, r²SCAN single point (28 atoms, 3×3×3 k-mesh): 11 s on 4 vCPUs (AMD EPYC).", "Our DFT code, HSE06 single point with band energies (28 atoms, 3×3×3 k-mesh, bands at 3 k-points): 75 s on 16 vCPUs (AMD EPYC).", "Our DFT code, r²SCAN single point with band energies (28 atoms, 4×4×4 k-mesh, bands at 4 k-points): 17 s on 4 vCPUs (AMD EPYC).", "Our DFT code, r²SCAN DFPT Γ-point phonons, permittivity and Born charges with their ground state (28 atoms, 3×3×3 k-mesh, further k-points of its own for the field's response): 43 s on 16 vCPUs (AMD EPYC).", "pydefect, finite-size charge corrections, 28 runs: 2 to 3 s each on 4 vCPUs, summing to 65 s.", "Its runs, timed or not, include those on the perfect crystal, and the semilocal search for the defect's structures."]}}